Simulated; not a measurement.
{"series": "Al(CH3CH(CH2)CH3)2I* → Al(CH3CH(CH2)CH3)I* + CH3CH(CH2)CH3* (CH3CH(CH2)CH3 is isobutyl, C4H9), on the clean faces of conductors", "what_changes": "the face", "about": "These values are gathered from the members' own records, and the series may have further members that aren't given here. A pair of members is compared in the methods that have both. The methods disagree on it if two put it in opposite orders, each by more than any stated margin, and it's otherwise too close to tell if one is within that margin. Signs are counted likewise. A percentage is null where the mean size is within the margin. Agreement between methods doesn't show that they're right.", "quantities": [{"quantity": "the reaction's energy, in eV", "methods_and_checks": ["Plane-wave PAW DFT. rev-vdW-DF2 made the structures and vibrations, from starts that learned potentials proposed, and r²SCAN+rVV10, optB88-vdW and RPBE are single points on those structures. optB88-vdW is close kin to rev-vdW-DF2, so their agreement shows little, and RPBE has no dispersion, so it binds large fragments too weakly. A star marks what is adsorbed. Each fragment is alone in its cell on a clean face, where a film that grows is crowded and rough. Energies are electronic, with no zero-point energy unless they say so. Against 9 binding energies of H, O and small molecules on Ru, Rh and Ir, derived from measurements, the mean absolute error was 0.33 eV (29% of the mean size) in rev-vdW-DF2, 0.49 (43%) in r²SCAN+rVV10, 0.33 (29%) in optB88-vdW and 0.29 (25%) in RPBE. In rev-vdW-DF2, all of them were too strong. RPBE's error is mostly that of NH₃ and two alkanes, which it binds too weakly or not at all. In rev-vdW-DF2, 7 differences between them of over 0.2 eV (0.61 on average) were 25% off, and 100% had the right sign. So rev-vdW-DF2 missed our pass mark (0.2 eV and 25%, with differences under 50% off and 85% right in sign). Trends between faces are barely tested. No measured case had a halogen, a precursor or a large ligand, or was on Mo or a compound. In all 26 whole reactions that were checked against tabulated enthalpies (of metal halides, carbonyls and RuO₄), all four methods put the way from the gaseous precursor to the film too far uphill, by a mean 1.6 to 1.9 eV a molecule (47% to 57% of the mean size). Their spread doesn't show this error, and how it's shared among the steps is unknown."], "members": [{"member": "Al₃Sc(111)", "rev-vdW-DF2": -0.03, "r²SCAN+rVV10": -0.09, "optB88-vdW": 0.01, "RPBE": -0.12}, {"member": "Al₃Ta(110)", "rev-vdW-DF2": -0.03, "r²SCAN+rVV10": 0.09, "optB88-vdW": -0.04, "RPBE": -0.24}, {"member": "Al₃Ti(110)", "rev-vdW-DF2": -0.29, "r²SCAN+rVV10": -0.2, "optB88-vdW": -0.3, "RPBE": -0.5}, {"member": "D0₂₃-ZrAl₃(110)", "rev-vdW-DF2": -0.41, "r²SCAN+rVV10": -0.33, "optB88-vdW": -0.41, "RPBE": -0.55}, {"member": "γ-TiAl(110)", "rev-vdW-DF2": -0.17, "r²SCAN+rVV10": -0.1, "optB88-vdW": -0.18, "RPBE": -0.46}, {"member": "η₂-CuAl(001)", "rev-vdW-DF2": -0.2, "r²SCAN+rVV10": 0.02, "optB88-vdW": -0.25, "RPBE": -0.38}, {"member": "θ-CuAl₂(001)", "rev-vdW-DF2": -0.14, "r²SCAN+rVV10": -0.11, "optB88-vdW": -0.18, "RPBE": -0.46}, {"member": "θ-CuAl₂(101)", "rev-vdW-DF2": -0.25, "r²SCAN+rVV10": -0.3, "optB88-vdW": -0.21, "RPBE": -0.26}], "agreement": {"margin": 0.05, "all methods but RPBE": {"on_each_member's_sign": {"agree": 5, "disagree": 0, "too_close_to_tell": 3}, "on_each_pair's_order": {"agree": 15, "disagree": 4, "too_close_to_tell": 9}}, "all methods": {"on_each_member's_sign": {"agree": 5, "disagree": 1, "too_close_to_tell": 2}, "on_each_pair's_order": {"agree": 11, "disagree": 8, "too_close_to_tell": 9}}, "r²SCAN+rVV10 against rev-vdW-DF2": {"on_each_member's_sign": {"agree": 5, "disagree": 0, "too_close_to_tell": 3}, "on_each_pair's_order": {"agree": 18, "disagree": 2, "too_close_to_tell": 8}, "mean_difference": 0.0625, "mean_absolute_difference_as_percent_of_the_mean_size": 47.4, "mean_absolute_difference_in_changes_between_members_as_percent_of_their_mean_size": 69.4}, "optB88-vdW against rev-vdW-DF2": {"on_each_member's_sign": {"agree": 6, "disagree": 0, "too_close_to_tell": 2}, "on_each_pair's_order": {"agree": 20, "disagree": 0, "too_close_to_tell": 8}, "mean_difference": -0.005, "mean_absolute_difference_as_percent_of_the_mean_size": 13.2, "mean_absolute_difference_in_changes_between_members_as_percent_of_their_mean_size": 24.5}, "RPBE against rev-vdW-DF2": {"on_each_member's_sign": {"agree": 6, "disagree": 0, "too_close_to_tell": 2}, "on_each_pair's_order": {"agree": 16, "disagree": 3, "too_close_to_tell": 9}, "mean_difference": -0.181, "mean_absolute_difference_as_percent_of_the_mean_size": 95.4, "mean_absolute_difference_in_changes_between_members_as_percent_of_their_mean_size": 78.9}}}, {"quantity": "the barrier, as the rise from the reactants to the highest of them, the top and the products, in eV", "methods_and_checks": ["Plane-wave PAW DFT. rev-vdW-DF2 made the structures and vibrations, from starts that learned potentials proposed, and r²SCAN+rVV10, optB88-vdW and RPBE are single points on those structures. optB88-vdW is close kin to rev-vdW-DF2, so their agreement shows little, and RPBE has no dispersion, so it binds large fragments too weakly. A star marks what is adsorbed. Each fragment is alone in its cell on a clean face, where a film that grows is crowded and rough. Energies are electronic, with no zero-point energy unless they say so. Against 15 barriers of small molecules on Ru, Rh, Ir and NiAl, derived from measurements (three are those of functionals that match molecular beams, one of them RPBE), the mean absolute error was 0.41 eV (46% of the mean size) in rev-vdW-DF2, 0.50 (55%) in r²SCAN+rVV10, 0.35 (39%) in optB88-vdW and 0.16 (18%) in RPBE. On average rev-vdW-DF2 put the 7 from the gas 0.56 eV (77%) too low, the 5 splittings on the surface 0.29 eV (31%) too low and the 3 recombinations 0.28 eV (22%) too high. In rev-vdW-DF2, 29 differences between them of over 0.2 eV (0.87 on average) were 58% off, and 86% had the right sign. So rev-vdW-DF2 missed our pass mark (0.2 eV and 25%, with differences under 50% off and 85% right in sign). RPBE met it. Trends between faces are barely tested. No measured case had a halogen, a precursor or a large ligand, or was on Mo or a silicide. In all 26 whole reactions that were checked against tabulated enthalpies (of metal halides, carbonyls and RuO₄), all four methods put the way from the gaseous precursor to the film too far uphill, by a mean 1.6 to 1.9 eV a molecule (47% to 57% of the mean size). Their spread doesn't show this error, and how it's shared among the steps is unknown."]}]}